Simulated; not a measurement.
{"formula": "Sc4Ni3Si", "space_group": "Pmm2", "property": "relaxed structure and formation energy", "method": {"name": "r²SCAN", "program": "dft", "known_error": "On alloys and other crystals with few anions or none in our tests, it missed measured formation enthalpies by 0.05 eV per atom and volumes by 1.5% on average. Its competing phases and elements may have used one too. Put on one zero, their energies agreed within 0.13 meV per atom in nine of ten, but about one magnetic run in fifty ended in another state."}, "notes": ["A learned potential took the relaxation's first steps, and DFT finished it. No distortion of lower symmetry was looked for, except any that an order of spins or orbitals brings, so the crystal may be unstable against one.", "The hull is built from a list of measured and predicted phases of these elements, in the same method. Most of those were relaxed by a learned potential and then loosely by DFT, which in a few left the potential's cell as it was.", "In our tests the cohesive energies of 22 transition metals missed by 0.4 eV per atom on average, and a compound carries its elements' errors in proportion.", "The states at the Fermi level are averaged over about 0.1 eV.", "A label such as Sc1 counts that element's sites, in the structure's order.", "The formation energy is relative to hcp Sc (ferromagnetic in r²SCAN, unlike the real metal; the moments lower that metal by about 40 meV per Sc atom), ferromagnetic fcc Ni and diamond Si.", "Our list of phases has no other structure of this formula, so none was compared."], "values": {"formation_energy_eV_per_atom": -0.55, "energy_above_hull_meV_per_atom": 53, "cohesive_energy_eV_per_atom": 4.89, "band_gap_eV": 0.0, "states_at_fermi_level_per_eV_per_atom": 0.89, "unenhanced_sommerfeld_coefficient_mJ_per_K2_per_mol_of_atoms": 2.1, "density_g_per_cm3": 4.72, "volume_Å3_per_atom": 16.89, "magnetic_order": "none", "dimensions_of_bonding": 3, "is_polar": true, "nearest_neighbours_Å": {"Ni–Si": 2.42, "Ni–Ni": 2.48, "Sc–Ni": 2.66}, "neighbours": {"Sc1": "3 Ni (2 at 2.71 and 1 at 2.72 Å), 4 Si at 2.75 Å and 6 Sc (4 at 3.40 and 2 at 3.43 Å)", "Sc2": "5 Ni (1 at 2.67 and 4 at 2.77 Å), 2 Si at 2.77 Å and 6 Sc (4 at 3.35 and 2 at 3.43 Å)", "Sc3": "7 Ni (2 at 2.69, 4 at 2.72 and 1 at 2.88 Å) and 8 Sc (2 at 3.33, 4 at 3.35 and 2 at 3.43 Å)", "Sc4": "6 Ni (2 at 2.66 and 4 at 2.71 Å), 1 Si at 2.91 Å and 8 Sc (2 at 3.33, 4 at 3.40 and 2 at 3.43 Å)", "Ni1 and Ni2": "2 Ni at 2.48 Å and 7 Sc at 2.66 to 2.72 Å", "Ni3": "2 Si at 2.42 Å (113° apart) and 7 Sc (2 at 2.71, 4 at 2.77 and 1 at 2.88 Å)", "Si": "2 Ni at 2.42 Å (113° apart) and 7 Sc (4 at 2.75, 2 at 2.77 and 1 at 2.91 Å)"}, "shortest_distances_of_other_pairs_Å": {"Si–Si": 3.43}, "lowest_mixture_of_other_formulas": [{"formula": "ScNi", "space_group": "Pm-3m", "share_of_atoms": 0.562, "formation_energy_eV_per_atom": -0.466, "structure_is_from": "the Materials Project"}, {"formula": "Sc5Si3", "space_group": "P6_3/mcm", "share_of_atoms": 0.25, "formation_energy_eV_per_atom": -0.81, "structure_is_from": "the Materials Project"}, {"formula": "Sc2Ni3Si", "space_group": "P6_3/mmc", "share_of_atoms": 0.188, "formation_energy_eV_per_atom": -0.735, "structure_is_by_analogy": true}], "energy_above_that_mixture_meV_per_atom": 53}, "structure": {"cell": {"a": 3.429, "b": 4.028, "c": 9.783}, "sites": [["Sc", "1a", 0, 0, 0], ["Sc", "1b", 0, 0.5, 0.3003], ["Sc", "1c", 0.5, 0, 0.5098], ["Sc", "1d", 0.5, 0.5, 0.7812], ["Ni", "1a", 0, 0, 0.7217], ["Ni", "1b", 0, 0.5, 0.5733], ["Ni", "1c", 0.5, 0, 0.2151], ["Si", "1d", 0.5, 0.5, 0.0785]], "relaxed_in": "r²SCAN", "before_relaxation": {"source": "a calculated one from the Alexandria database", "space_group": "Pmm2", "cell": {"a": 3.461, "b": 4.035, "c": 9.806}, "sites": [["Sc", "1a", 0, 0, 0], ["Sc", "1b", 0, 0.5, 0.2963], ["Sc", "1c", 0.5, 0, 0.5065], ["Sc", "1d", 0.5, 0.5, 0.7834], ["Ni", "1a", 0, 0, 0.7206], ["Ni", "1b", 0, 0.5, 0.571], ["Ni", "1c", 0.5, 0, 0.2169], ["Si", "1d", 0.5, 0.5, 0.0754]]}}, "notes_on_the_results": {"notes": ["The relaxed crystal is itself among the listed phases, one from Alexandria.", "No lower state came from starting with parallel or opposed spins."]}, "run_times": {"relaxation_and_ground_state": ["The learned potential PET-OMat, first guess at the structure, which DFT may not use (8 atoms): 10 s on 4 vCPUs (Intel Xeon).", "r²SCAN single point, 11 runs: from 10 s (8 atoms, 240 k-points, light settings) to 2.4 min (16 atoms, 120 k-points, spin-polarised, light settings) on 4 vCPUs, summing to 7.7 min.", "r²SCAN single point (8 atoms, 672 k-points): 14 s on 16 vCPUs (Intel Xeon).", "r²SCAN relaxation, 2 runs (8 atoms): 48 s (288 k-points, 6 steps) and 71 s (672 k-points, 5 steps) on 4 vCPUs (Intel Xeon).", "r²SCAN single point with band energies (8 atoms, 324 k-points, bands at 300 k-points): 43 s on 4 vCPUs (AMD EPYC 9R45).", "Together these used 46 vCPU-minutes."]}}